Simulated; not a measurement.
{"formula": "Pt5GaP", "space_group": "P4/mmm", "property": "Seebeck coefficient against doping and temperature", "of": {"carriers": "holes"}, "method": {"name": "Boltzmann equation at a constant relaxation time, on HSE06's bands with spin–orbit coupling, as our own script fitted them to its levels and r²SCAN's", "program": "The DFT code and BoltzTraP2 26.3.1", "known_error": "In our tests on five undoped semimetals at 300 K, it had the wrong sign in two, and missed the measured coefficients by 8 to 79 μV/K, while it gave another, Fe₂VAl, a false gap of about 1 eV. In later tests with the DFT code on ScAs and WSi₂, whose bands overlap by over 1 eV, it had the right signs, and missed their small coefficients by up to 7 μV/K. Our only test on a doped crystal whose bands overlap by over 0.1 eV in r²SCAN was Cu₃SbSe₄, which is really a semiconductor, and there it missed measured coefficients by up to 370 μV/K."}, "notes": ["Each mass is that of one parabolic band with as many holes and the same conductivity or Seebeck coefficient. Those are of the holes alone, and count the undoped crystal's own among them.", "The values without an axis are for grains of all orientations side by side.", "While one sign of carrier conducts, the coefficient depends on how the relaxation time changes with energy, and not on its length. The second set of values has scattering in proportion to the density of states, which in doped crystals missed measurements by more, nearly always falling short, and sometimes had the wrong sign. Among undoped semimetals it had the measured sign in CoSi, NbP, NbAs, TaAs and ScAs, but on r²SCAN's bands not in Fe₂VAl.", "Doping only moves the Fermi level in the static crystal's bands, which is crude at 10²¹ per cm³. Phonon drag and polarons are left out, and whether the crystal can be so doped or so heated isn't calculated."], "caution": "Some of these results are doubtful; see the notes after them.", "values": {"net_doping_per_cm3": [1e+18, 1e+19, 1e+20, 1e+21], "seebeck_coefficient_microvolt_per_K": {"300 K": [1, 1, 2, 6], "600 K": [2, 2, 3, 9], "900 K": [2, 2, 3, 11]}, "seebeck_coefficient_with_scattering_by_density_of_states_microvolt_per_K": {"300 K": [-7, -7, -7, 2], "600 K": [0, -1, -1, -1], "900 K": [5, 5, 4, -4]}, "seebeck_coefficient_by_axis_microvolt_per_K": {"a": {"300 K": [4, 4, 5, 10], "600 K": [7, 8, 9, 17], "900 K": [9, 9, 11, 22]}, "c": {"300 K": [-2, -2, -3, 0], "600 K": [-4, -4, -4, -3], "900 K": [-8, -8, -7, -6]}}, "conductivity_over_relaxation_time_1e18_per_ohm_m_s": {"300 K": [170, 170, 170, 190], "600 K": [170, 170, 180, 190], "900 K": [180, 180, 180, 190]}, "conductivity_over_relaxation_time_by_axis_1e18_per_ohm_m_s": {"a": {"300 K": [140, 140, 150, 170], "600 K": [150, 150, 150, 170], "900 K": [150, 150, 150, 170]}, "c": {"300 K": [230, 230, 230, 220], "600 K": [230, 230, 230, 220], "900 K": [230, 230, 230, 220]}}, "undoped_seebeck_coefficient_microvolt_per_K": {"300 K": 1, "600 K": 2, "900 K": 2}, "undoped_seebeck_coefficient_with_scattering_by_density_of_states_microvolt_per_K": {"300 K": -7, "600 K": 0, "900 K": 5}, "undoped_seebeck_coefficient_by_axis_microvolt_per_K": {"a": {"300 K": 4, "600 K": 7, "900 K": 9}, "c": {"300 K": -2, "600 K": -4, "900 K": -8}}, "undoped_conductivity_over_relaxation_time_1e18_per_ohm_m_s": {"300 K": 170, "600 K": 170, "900 K": 180}, "undoped_conductivity_over_relaxation_time_by_axis_1e18_per_ohm_m_s": {"a": {"300 K": 140, "600 K": 150, "900 K": 150}, "c": {"300 K": 230, "600 K": 230, "900 K": 230}}, "undoped_carriers_of_each_sign_per_cm3": {"300 K": 1.2e+21, "600 K": 1.2e+21, "900 K": 1.3e+21}, "fermi_level_below_the_valence_band_top_eV": {"300 K": [0.79, 0.8, 0.81, 0.94], "600 K": [0.79, 0.79, 0.81, 0.94], "900 K": [0.79, 0.79, 0.81, 0.93]}, "conductivity_mass_in_electron_masses": {"300 K": [0.31, 0.31, 0.32, 0.36], "600 K": [0.32, 0.32, 0.32, 0.36], "900 K": [0.33, 0.33, 0.33, 0.37]}, "seebeck_mass_in_electron_masses": {"300 K": [0.44, 0.45, 0.46, 0.65], "600 K": [0.46, 0.46, 0.48, 0.6], "900 K": [0.48, 0.48, 0.49, 0.58]}, "highest_power_factor_over_relaxation_time_1e10_W_per_m_K2_s": {"300 K": 0.61, "600 K": 1.6, "900 K": 2.2}, "doping_at_that_power_factor_per_cm3": {"300 K": 1e+21, "600 K": 1e+21, "900 K": 1e+21}, "seebeck_coefficient_at_that_power_factor_microvolt_per_K": {"300 K": 6, "600 K": 9, "900 K": 11}, "overlap_of_these_bands_eV": 1.4}, "structure": {"cell": {"a": 3.913, "c": 6.888}, "sites": [["Pt", "1a", 0, 0, 0], ["Pt", "4i", 0, 0.5, 0.2903], ["Ga", "1c", 0.5, 0.5, 0], ["P", "1b", 0, 0, 0.5]], "relaxed_in": "r²SCAN", "starting_structure": "a calculated one from the Materials Project"}, "ground_state": {"method": "r²SCAN", "program": "dft", "energy_above_hull_meV_per_atom": 0, "magnetic_order": "none"}, "notes_on_the_results": {"notes": ["The bands are r²SCAN's, corrected by a fit to HSE06's own levels at 54 k-points. Near the edges the fit misses a point that is left out of it by about 13 meV, on average.", "The bands have an overlap of 1.40 eV, against an overlap of 1.11 eV in r²SCAN with spin–orbit coupling. A narrow gap or an overlap can change much with the method, and these results with it.", "Within 0.3 eV of their top, the valence bands have maxima at a point near k = (0.02, 0, 0.37) (2 valleys). Here k is in the reciprocal axes of the conventional cell. Valleys with a barrier of under 15 meV between them count as one.", "BoltzTraP2 interpolated the bands from 799 k-points that symmetry leaves distinct, and misses further points in and around the overlap by about 4 meV.", "If the real crystal has a gap, even HSE06 may leave it too narrow or closed, since the structure was relaxed without one, which can move the bonds that set it.", "The undoped crystal's own electrons and holes change the coefficient by 10 μV/K or more up to 10²⁰ per cm³ at 300 K, up to 10²¹ at 600 K and up to 10²¹ at 900 K, and the second set's often at heavier doping and lower temperature too. Those values hang on the overlap, and on giving electrons and holes the same relaxation time.", "The undoped values hang on the overlap, and the coefficient above all on the assumption that electrons and holes have the same relaxation time. At 300 K the two sets disagree even in its sign, so the bands alone don't settle it.", "The highest power factor is sought among the dopings of 10¹⁷ to 10²¹ per cm³ that give the coefficient the carriers' own sign, and leave the Fermi level within 0.5 eV of the overlap. At 300, 600 and 900 K it is still rising at one of those limits. At 300, 600 and 900 K its coefficient is under 100 μV/K in size, so the carriers' own conduction of heat would leave a poor thermoelectric."]}, "run_times": {"this_property": ["r²SCAN+SOC single point with band energies, 11 runs (7 atoms, 486 k-points): from 8 s (bands at 12 k-points) to 26 s (bands at 129 k-points) on 16 vCPUs (AMD EPYC), summing to 3.2 min.", "Gaussian-process model of a hybrid's correction to the bands, 4 runs: 1 to 2 s each on 4 vCPUs (Intel Xeon), summing to 6 s.", "HSE06+SOC single point with band energies, 3 runs (7 atoms, 75 k-points, light settings): from 4.3 min (bands at 12 k-points) to 6.6 min (bands at 18 k-points) on 16 vCPUs (AMD EPYC), summing to 16 min.", "BoltzTraP2, band interpolation and Boltzmann transport (7 atoms, 11 bands, 799 irreducible k-points): 27 s on 4 vCPUs (Intel Xeon).", "BoltzTraP2, band interpolation and search for valleys (7 atoms, 11 bands, 799 irreducible k-points): 22 s on 4 vCPUs (Intel Xeon).", "Together these used 5.1 vCPU-hours."]}}